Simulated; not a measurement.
{"formula": "K8P2S", "space_group": "Immm", "property": "spin–orbit splittings at the band edges", "method": {"name": "r²SCAN with spin–orbit coupling", "program": "dft", "known_error": "In our tests on 11 semiconductors with no atom heavier than tellurium, r²SCAN's split-off energies were typically 5% under the measured ones (in Carrier and Wei, arXiv:cond-mat/0403409), while its gaps are usually too narrow, and its spin splittings have had only one test against measurement (Sakano et al., arXiv:1205.3005)."}, "notes": ["The bands, and so the gap, were made self-consistent with spin–orbit coupling, with no atom moved.", "The crystal has an inversion, which with time reversal keeps every level twofold, so no band's spins are split.", "Coordinates of k are in the reciprocal axes of the conventional cell."], "caution": "The crystal's structure or ground state is in some doubt; see the notes after the results.", "values": {"r²SCAN_gap_without_the_coupling_eV": 1.06, "r²SCAN_gap_with_the_coupling_eV": 1.06, "valence_top_at": "near k = (0.33, 0, 1)", "conduction_bottom_at": "Γ", "valence_spin_splitting_meV": 0, "valence_spin_splitting_coefficient_α_eV_Å": 0, "conduction_spin_splitting_meV": 0, "conduction_spin_splitting_coefficient_α_eV_Å": 0}, "structure": {"cell": {"a": 5.459, "b": 7.61, "c": 16.566}, "sites": [["K", "4g", 0, 0.2705, 0], ["K", "4i", 0, 0, 0.1913], ["K", "8l", 0, 0.239, 0.3523], ["P", "4j", 0.5, 0, 0.3219], ["S", "2b", 0, 0.5, 0.5]], "relaxed_in": "r²SCAN+rVV10", "starting_structure": "a guess, made by putting other elements into a known structure and scaling its cell"}, "ground_state": {"method": "r²SCAN+rVV10", "program": "dft", "energy_above_hull_meV_per_atom": 21, "magnetic_order": "none"}, "notes_on_the_results": {"notes": ["Without the coupling, neither edge is a threefold level that lies clear of the other bands, so no split-off energy is given.", "The remaining notes are on the crystal's structure and ground state.", "At its size, the gap in r²SCAN+rVV10 is typically 20 to 40% too narrow, by our tests, and can be under half the real one."]}, "run_times": {"this_property": ["r²SCAN single point, 2 runs (11 atoms): 9 s (24 k-points) and 20 s (135 k-points) on 4 vCPUs (Intel Xeon).", "r²SCAN single point with band energies, 2 runs (11 atoms, 24 k-points): 15 s (bands at 24 k-points) and 21 s (bands at 48 k-points) on 4 vCPUs (Intel Xeon).", "r²SCAN+SOC single point with band energies (11 atoms, 24 k-points, with a search for the band edges over many further k-points): 16 s on 16 vCPUs (Intel Xeon).", "Together these used 8.6 vCPU-minutes."]}}